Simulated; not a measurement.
{"formula": "Na6WO6", "space_group": "R-3", "property": "electric field gradients and quadrupole couplings", "method": {"name": "r²SCAN", "program": "dft", "known_error": "In our tests on 74 crystals, 83 quadrupole couplings of various elements lay typically 10% from the measured ones, and within 25% four times in five, though small ones can be far off."}, "notes": ["The gradients are for atoms at rest. Vzz is the tensor's principal value of largest size. A coupling is the size of eQVzz/h, for the isotope's tabulated quadrupole moment Q (Stone, IAEA, INDC(NDS)-0833, 2021).", "Spin–orbit coupling is left out, which can move the gradients at and beside W. In our tests it moved some heavy elements' by next to nothing, and Bi's in Bi₂Se₃ by over half.", "We haven't compared a gradient at W with measurement, so the known error doesn't cover it.", "The remaining notes are on the crystal's structure and ground state.", "In a wide-gap oxide of Ti, V, Nb, Ta, Mo or W, the gap in r²SCAN is typically 0 to 15% below the measured edge of absorption, by our tests."], "structure": {"cell": {"a": 8.847, "c": 7.362}, "sites": [["Na", "18f", 0.046, 0.2613, 0.6696], ["W", "3a", 0, 0, 0], ["O", "18f", 0.045, 0.1975, 0.154]], "relaxed_in": "r²SCAN", "starting_structure": "a calculated one, made by putting other elements into a structure from the Materials Project or the Crystallography Open Database and relaxing it with the learned potential PET-OMat"}, "values": {"sites": {"Na": {"Vzz_1e21_V_per_m2": -1.84, "asymmetry": 0.76, "Vzz_axis": "towards a neighbouring O", "isotope": "23Na", "quadrupole_coupling_size_MHz": 4.64, "highest_NQR_line_MHz": 2.53}, "W": {"Vzz_1e21_V_per_m2": -0.75, "asymmetry": 0.0}, "O": {"Vzz_1e21_V_per_m2": 2.17, "asymmetry": 0.51, "isotope": "17O", "quadrupole_coupling_size_MHz": 1.35, "highest_NQR_line_MHz": 0.386}}}, "ground_state": {"method": "r²SCAN", "program": "dft", "energy_above_hull_meV_per_atom": 5, "magnetic_order": "none"}, "run_times": {"this_property": ["r²SCAN single point with electric field gradients (13 atoms, 275 k-points): 16 s on 4 vCPUs (Intel Xeon)."]}}